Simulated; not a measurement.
{"formula": "RbMgPdF6", "space_group": "Imma", "property": "relaxed structure and formation energy", "method": {"name": "r²SCAN", "program": "dft", "known_error": "On oxides and halides in our tests, it missed measured formation enthalpies by 0.07 eV per atom and volumes by 1% on average. Its competing phases and elements may have used any of our builds. Put on one zero, their energies agreed within 0.13 meV per atom in nine of ten, but about one magnetic run in fifty ended in another state."}, "notes": ["A learned potential took the relaxation's first steps, and DFT finished it. No distortion of lower symmetry was looked for, except any that an order of spins or orbitals brings, so the crystal may be unstable against one.", "The hull is built from a list of measured and predicted phases of these elements, in the same method. Most of those were relaxed by a learned potential and then loosely by DFT, which in a few left the potential's cell as it was.", "In our tests the cohesive energies of 22 transition metals missed by 0.4 eV per atom on average, and a compound carries its elements' errors in proportion.", "A label such as F1 counts that element's sites, in the structure's order.", "The formation energy is relative to bcc Rb, hcp Mg, fcc Pd (ferromagnetic in r²SCAN, unlike the real metal; the moments lower that metal by about 10 meV per Pd atom) and F₂ molecules.", "Our list of phases has no other structure of this formula, so none was compared.", "r²SCAN can choose the wrong magnetic order, or give one to a crystal that really has none."], "caution": "Some of these results are doubtful; see the notes after them.", "structure": {"cell": {"a": 7.153, "b": 7.76, "c": 10.168}, "sites": [["Rb", "4e", 0, 0.25, 0.6032], ["Mg", "4c", 0.25, 0.25, 0.25], ["Pd", "4a", 0, 0, 0], ["F", "4e", 0, 0.25, 0.3144], ["F", "4e", 0, 0.25, 0.9071], ["F", "16j", 0.2026, 0.0616, 0.1202]], "relaxed_in": "r²SCAN", "before_relaxation": {"source": "a calculated one from the Alexandria database", "space_group": "Imma", "cell": {"a": 7.23, "b": 8.011, "c": 10.291}, "sites": [["Rb", "4e", 0, 0.25, 0.6024], ["Mg", "4c", 0.25, 0.25, 0.25], ["Pd", "4a", 0, 0, 0], ["F", "4e", 0, 0.25, 0.3163], ["F", "4e", 0, 0.25, 0.9236], ["F", "16j", 0.203, 0.0598, 0.122]]}}, "values": {"formation_energy_eV_per_atom": -2.641, "energy_above_hull_meV_per_atom": 43, "cohesive_energy_eV_per_atom": 3.96, "band_gap_eV": 1.16, "gap_is_direct": true, "least_direct_gap_eV": 1.16, "density_g_per_cm3": 3.89, "volume_Å3_per_atom": 15.68, "magnetic_order": "antiferromagnetic", "kind_of_order_is_decided_in_this_method": true, "net_moment_μB_per_formula_unit": 0.0, "dimensions_of_bonding": 3, "is_polar": false, "nearest_neighbours_Å": {"Mg–F": 1.9, "Pd–F": 1.96, "Rb–F": 2.94}, "neighbours": {"Rb": "12 F at 2.94 to 3.58 Å [6 more F at 3.97 to 3.98 Å]", "Mg": "6 F (2 at 1.90 and 4 at 2.00 Å) [MgF₆ octahedron, angles 86 to 94°]", "Pd": "6 F (4 at 1.96 and 2 at 2.16 Å)", "F1": "2 Mg at 1.90 Å (140° apart) and 1 Rb at 2.94 Å", "F2": "2 Pd at 2.16 Å (128° apart) and 3 Rb (1 at 3.09 and 2 at 3.58 Å)", "F3": "1 Pd at 1.96 Å, 1 Mg at 2.00 Å and 2 Rb at 3.22 and 3.44 Å"}, "shortest_distances_of_other_pairs_Å": {"Mg–Mg": 3.58, "Mg–Pd": 3.66, "Pd–Pd": 3.88}, "lowest_mixture_of_other_formulas": [{"formula": "Rb2PdF6", "space_group": "Fm-3m", "share_of_atoms": 0.5, "formation_energy_eV_per_atom": -2.34, "structure_is_from": "the Materials Project"}, {"formula": "MgF2", "space_group": "P4_2/mnm", "share_of_atoms": 0.333, "formation_energy_eV_per_atom": -3.835, "structure_is_from": "the Materials Project"}, {"formula": "PdF2", "space_group": "Pa-3", "share_of_atoms": 0.167, "formation_energy_eV_per_atom": -1.412, "structure_is_from": "the Materials Project"}], "energy_above_that_mixture_meV_per_atom": 43}, "notes_on_the_results": {"notes": ["Through its 6 F, Mg shares corners with 2 Mg (Mg–F–Mg 140°) and 4 Pd. Through its 6 F, Pd shares corners with 4 Mg and 2 Pd (Pd–F–Pd 128°). That count leaves out Rb.", "The PdF₂ in the mixture lies 2 meV per atom below its usual form, which is in space group P4_2/mnm (COD 2310524).", "The band gap is direct, at a point near k = (0.44, 0.5, 0.47). The valence bands are as high at the zone-boundary point k = (0, 0.5, 0.5), to within 0.01 eV. The conduction bands are as low at the zone-boundary point k = (0.5, 0, 0.5), to within 0.01 eV. Here k is in the reciprocal axes of the conventional cell.", "Without a U, the gap in r²SCAN of a compound with moments on an open d shell can be several times too narrow."]}, "run_times": {"relaxation_and_ground_state": ["The learned potential PET-MAD, first guess at the structure, which DFT may not use (18 atoms): 14 s on 4 vCPUs (AMD EPYC).", "r²SCAN single point, 6 runs (18 atoms): from 7 s (48 k-points, light settings) to 30 s (45 k-points, spin-polarised) on 4 vCPUs (Intel Xeon), summing to 2.1 min.", "r²SCAN single point, 10 runs (spin-polarised): from 7 s (36 atoms, 24 k-points, light settings) to 32 s (72 atoms, 12 k-points, light settings) on 16 vCPUs, summing to 3.0 min.", "r²SCAN relaxation, 3 runs (18 atoms, spin-polarised): from 18 s (144 k-points, 5 steps) to 33 s (144 k-points, 8 steps) on 16 vCPUs (Intel Xeon), summing to 75 s.", "r²SCAN single point with band energies, 3 runs (18 atoms, 144 k-points, spin-polarised): from 17 s (bands at 15 k-points) to 27 s (bands at 80 k-points) on 16 vCPUs, summing to 62 s.", "Together these used 94 vCPU-minutes."]}}